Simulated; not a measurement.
{"formula": "Fe5Ni3", "space_group": "Cmmm", "property": "magnetic moments under pressure", "method": {"name": "r²SCAN, from cells of slightly less and more volume with the shape and atoms relaxed, at 0 K", "program": "dft", "known_error": "In our tests of r²SCAN on three strongly magnetic metals, the net moment's fall with pressure was within 12% of the measured one in two of them, but three times too small in YFe₂, and in 29 crystals whose d ln m/d ln V was 1 or more, another meta-GGA found no magnetic order in half, and typically differed by a factor of two in the rest."}, "notes": ["The remaining notes are on the crystal's structure and ground state.", "r²SCAN puts the magnetic metals Cr, Fe and Co too low in energy beside many of their compounds, so one that has been made can seem unstable, most of all where that element is among its competing phases.", "r²SCAN can give a metal moments that are too large, or that the real one lacks, and can choose the wrong order."], "caution": "The crystal's structure or ground state is in some doubt; see the notes after the results.", "structure": {"cell": {"a": 6.062, "b": 7.722, "c": 3.911}, "sites": [["Fe", "2a", 0, 0, 0], ["Fe", "4e", 0.25, 0.25, 0], ["Fe", "4j", 0, 0.2749, 0.5], ["Ni", "2b", 0.5, 0, 0], ["Ni", "4h", 0.2214, 0, 0.5]], "relaxed_in": "r²SCAN", "starting_structure": "a calculated one from the Alexandria database"}, "values": {"log_moment_slope_with_log_volume": 0.53, "hydrostatic_bulk_modulus_GPa": 181}, "ground_state": {"method": "r²SCAN", "program": "dft", "energy_above_hull_meV_per_atom": 37, "magnetic_order": "ferromagnetic"}, "notes_on_the_results": {"notes": ["With 2% less and more volume (steps of 0.02 in ln V), and the shape and atoms relaxed, in the same magnetic order, the pressure changes by +3.70 and −3.54 GPa, which is a bulk modulus of 181 GPa. Each 1% of volume changes a by 0.47%, b by 0.23% and c by 0.30%.", "The integral of the spin density's size, which is 2.32 μB per atom, changes by −1.20% when squeezed and by +0.92% when stretched, so d ln m/d ln V is 0.53. The net moment changes by −0.187 and +0.124 μB per formula unit.", "The remaining notes are on the crystal's structure and ground state.", "The crystal's relaxation moved far from the starting structure."]}, "run_times": {"this_property": ["r²SCAN relaxation in a fixed cell, 8 runs (8 atoms, 1,000 k-points, spin-polarised): from 15 s (1 step) to 25 s (3 steps) on 16 vCPUs (AMD EPYC), summing to 2.6 min."]}}